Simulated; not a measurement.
{"step": "MoO(NH)Cl4* → MoO(NH)Cl3* + Cl*", "face": "β-Mo₂N(001)", "about": "Part of a network of reactions for the thermal atomic layer deposition of Mo2N on itself. The slab was cut from the crystal at rev-vdW-DF2's lattice (a = 4.244, c = 7.987 Å), and is 10.3 Å thick, with its lowest 67% of atoms held and Mo and N outermost. In rev-vdW-DF2 it had the lowest surface energy of 12 endings with the film's own formula, of 8 low-index faces that aren't polar, each in its smallest cell. In rev-vdW-DF2's tests of this slab with Cl, CO and an adatom, a finer k-mesh than the energies' moved an energy of adsorption by up to 0.03 eV (1.3%), a wider cell (where the site was the same) by 0.01 eV (0.4%), and more held layers by 0.01 eV (0.6%), where the percentages are of those energies' mean size. In rev-vdW-DF2 3.5% of the bulk crystal's phonon modes are imaginary, down to 125i cm⁻¹, so it may distort, though this slab didn't. By that functional's static energies this ending would take up more N wherever the film is stable, so a lone fragment here binds to a face that would probably be partly covered. Vibrations are taken on a rigid slab, so by the reduced mass the stretch of a bond to one of its N, other than H's, can be a quarter or more too low. The film is taken to be this form of the crystal, though it may grow in another, or be amorphous.", "method": "Plane-wave PAW DFT in our DFT code. rev-vdW-DF2 made the structures and vibrations, from starts that learned potentials proposed, and r²SCAN+rVV10, optB88-vdW and RPBE are single points on those structures. optB88-vdW is close kin to rev-vdW-DF2, so their agreement shows little, and RPBE has no dispersion, so it binds large fragments too weakly. A star marks what is adsorbed. Each fragment is alone in its cell on a clean face, where a film that grows is crowded and rough. Energies are electronic, with no zero-point energy unless they say so. The slab is Mo72N36, with its lowest 72 atoms held, in a cell of 1.08 nm² by 27.5 Å, with a dipole correction. Its k-mesh is 2×2 shifted for structures and 3×3 shifted for energies, which are extrapolated from a Gaussian smearing of 0.2 eV. Each energy had a search for lower electronic states. rev-vdW-DF2's also tested for a magnet, and the other methods have spin only where it found one. Wavenumbers are with the slab held still, so by the reduced mass the stretch of a bond to one of its atoms is too low, by up to about half where that atom is much the lighter. Reactants and products are each at their lowest found, and apart, from runs that aren't among those timed here. Atoms count as bonded within 1.22 times the sum of their covalent radii plus 0.1 Å, and hollows of different stacking aren't told apart.", "search": "The learned potential PET-MAD began 18 scans and 40 guesses with the bonds half made, and refined the lowest, which it also tried at 24 other places. Another learned potential climbed from 32 copies of the lowest tops. DFT tried 3 of the lowest paths, and a lower one may exist. Moves between sites and conformers are taken to be faster than the step. One calculator jumped between all these structures, which is the likely cause of any warning on its trajectory's energy.", "known_errors": ["Against 15 barriers of small molecules on Ru, Rh, Ir and NiAl, derived from measurements (three are those of functionals that match molecular beams, one of them RPBE), the mean absolute error was 0.41 eV (46% of the mean size) in rev-vdW-DF2, 0.50 (55%) in r²SCAN+rVV10, 0.35 (39%) in optB88-vdW and 0.16 (18%) in RPBE. On average rev-vdW-DF2 put the 7 from the gas 0.56 eV (77%) too low, the 5 splittings on the surface 0.29 eV (31%) too low and the 3 recombinations 0.28 eV (22%) too high. In rev-vdW-DF2, 29 differences between them of over 0.2 eV (0.87 on average) were 58% off, and 86% had the right sign. So rev-vdW-DF2 missed our pass mark (0.2 eV and 25%, with differences under 50% off and 85% right in sign). RPBE met it. Trends between faces are barely tested. No measured case had a halogen, a precursor or a large ligand, or was on Mo or a silicide.", "In all 26 whole reactions that were checked against tabulated enthalpies (of metal halides, carbonyls and RuO₄), all four methods put the way from the gaseous precursor to the film too far uphill, by a mean 1.6 to 1.9 eV a molecule (47% to 57% of the mean size). Their spread doesn't show this error, and how it's shared among the steps is unknown.", "A random 162 steps were searched again on PET-MAD alone, about three times as hard and from another seed. In rev-vdW-DF2 its top was over 0.1 eV lower (about 14% of a typical barrier) in 24, and that much higher in 11. Only 10 of the lower ones were converged saddles that lead to the products, and those were at most 0.5 eV lower.", "As a test of the program alone, VASP made r²SCAN+rVV10 single points on the same structures for 1099 steps of smaller fragments without spin. Its barriers differed from our DFT code's by a mean 0.004 eV (0.6% of their mean size), and by at most 0.03."], "outcome": "The top is a saddle that was converged on DFT's forces, with a negative curvature along its mode. DFT relaxations from its two sides gave the structures before and after it. Those could stop at 0.05 eV/Å, so either may be a shelf and no true minimum.", "top_above_the_reactants_eV": {"rev-vdW-DF2": 0.04, "r²SCAN+rVV10": 0.03, "optB88-vdW": 0.02, "RPBE": 0.09, "range": "0.07 eV, of values near zero (0.02 eV without RPBE)"}, "reaction_energy_eV": {"rev-vdW-DF2": -2.49, "r²SCAN+rVV10": -2.56, "optB88-vdW": -2.43, "RPBE": -2.95, "range": "0.52 eV, 20% of their mean size (0.13 eV without RPBE)", "signs": "agree"}, "rates": {"about": "By transition-state theory, at kT/h over the highest in free energy of the top and the two sides, with no tunnelling, diffusion or count of equivalent paths. Where two fragments meet, a constant is per site, and is to be multiplied by both coverages. The adsorbate's atoms vibrate harmonically on a rigid slab, with imaginary modes and those under 50 cm⁻¹ raised to that, which understates the entropy of what is loosely bound.", "°C": [200, 300, 400], "forward": {"rev-vdW-DF2_zero_point_change_to_the_top_eV": -0.01, "rev-vdW-DF2_prefactor_over_the_top_at_300_°C_per_s": "3.5e+12", "log10_rate_constant_per_s": {"rev-vdW-DF2": [12.2, 12.3, 12.3], "r²SCAN+rVV10": [12.3, 12.3, 12.4], "optB88-vdW": [12.4, 12.4, 12.5], "RPBE": [11.7, 11.9, 12.0], "range": [0.7, 0.5, 0.5], "range_without_RPBE": [0.2, 0.1, 0.2]}}, "backward": {"rev-vdW-DF2_zero_point_change_to_the_top_eV": 0.0, "rev-vdW-DF2_prefactor_over_the_top_at_300_°C_per_s": "1.5e+12", "log10_rate_constant_per_s": {"rev-vdW-DF2": [-14.8, -10.1, -6.8], "r²SCAN+rVV10": [-15.4, -10.6, -7.2], "optB88-vdW": [-14.0, -9.4, -6.2], "RPBE": [-20.1, -14.5, -10.5], "range": [6.1, 5.1, 4.3], "range_without_RPBE": [1.4, 1.2, 1.0]}}}, "in_rev-vdW-DF2": {"apart": {"MoO(NH)Cl4*": "Mo to 3 Mo; Cl to 1 Mo (×3); N to 1 Mo; O to 4 Mo", "MoO(NH)Cl3*": "Mo to 4 Mo; Cl to 1 Mo (×2); N to 1 Mo; O to 1 Mo", "Cl*": "Cl to 2 Mo"}, "along_the_path": {"before": {"eV_against_the_top_on_the_structures_mesh": -0.05, "parting_Mo1–Cl4_Å": 2.47, "bonded": "Mo to 3 Mo; Cl to 1 Mo (×3); N to 1 Mo; O to 4 Mo"}, "top": {"eV_against_the_top_on_the_structures_mesh": 0.0, "parting_Mo1–Cl4_Å": 2.95, "bonded": "Mo to 3 Mo; Cl to 1 Mo (×2); Cl to 2 Mo; N to 1 Mo; O to 4 Mo"}, "after": {"eV_against_the_top_on_the_structures_mesh": -0.28, "parting_Mo1–Cl4_Å": 4.41, "bonded": "Mo to 3 Mo; Cl to 1 Mo (×2); Cl to 3 Mo; N to 1 Mo; O to 4 Mo"}}, "at_the_top": {"bonds_to_the_slab_Å": {"Mo1–Mo(s)": [2.65, 2.81, 3.39], "Cl2–Mo(s)": [2.44], "Cl4–Mo(s)": [2.5, 2.6], "Cl5–Mo(s)": [2.47], "N6–Mo(s)": [1.97], "O8–Mo(s)": [2.05, 2.17, 2.18, 2.23]}, "own_bonds_Å": {"Mo1–Cl2": 2.7, "Mo1–Cl3": 2.32, "Mo1–Cl4": 2.95, "Mo1–Cl5": 2.46, "Mo1–N6": 1.91, "N6–H7": 1.03, "Mo1–O8": 2.17}, "bader_charge_e": -2.49, "bader_charges_e": {"Mo1": 1.52, "Cl2": -0.57, "Cl3": -0.51, "Cl4": -0.57, "Cl5": -0.51, "N6": -1.1, "H7": 0.39, "O8": -1.14}, "work_function_eV": {"clean": 4.15, "with_it": 5.19}, "d_band_centre_of_the_bonded_atoms_when_clean_eV": -0.33, "largest_move_of_a_slab_atom_Å": 0.55, "wavenumbers_cm-1": "23i 75 78 102 110 129 139 158 160 171 234 241 246 259 266 358 360 443 510 559 576 678 861 3364", "structure_Å": "Mo1 0.00 0.00 1.89; Cl2 1.98 -1.80 2.32; Cl3 -0.44 -0.14 4.16; Cl4 -2.34 -1.79 1.80; Cl5 1.92 1.51 2.20; N6 -1.17 1.51 1.83; H7 -1.60 1.99 2.63; O8 0.96 -0.27 -0.04; Mo(s) 2.02 1.67 -0.27; Mo(s) -0.94 -1.31 -0.22; Mo(s) -0.98 1.69 -0.13; Mo(s) 2.44 -1.70 -0.08; Mo(s) -3.90 -1.43 -0.25; Mo(s) 0.54 0.27 -2.11"}}, "run_times": ["a search for a fragment's poses with the learned potential PET-MAD (116 atoms): 1,591 s on 16 vCPUs (Intel Xeon).", "a search for a step's saddles with the learned potential PET-MAD (116 atoms): 1,419 s on 16 vCPUs (Intel Xeon).", "rev-vdW-DF2 search for a saddle and its ends in our DFT code, with the learned potential PET-MAD choosing the steps (116 atoms): 1,217 s on 16 vCPUs (AMD EPYC).", "rev-vdW-DF2 relaxation of a slab in our DFT code (108 atoms): 56 s on 16 vCPUs (AMD EPYC).", "rev-vdW-DF2 single point on a slab in our DFT code, with a search for lower electronic states, 3 runs (108 to 116 atoms): 31 to 1,487 s each on 16 vCPUs (AMD EPYC, Intel Xeon).", "r²SCAN+rVV10 single point on a slab in our DFT code, with a search for lower electronic states, 2 runs (108 to 116 atoms): 227 to 680 s each on 16 vCPUs (AMD EPYC, Intel Xeon).", "optB88-vdW single point on a slab in our DFT code, with a search for lower electronic states, 2 runs (108 to 116 atoms): 95 to 116 s each on 16 vCPUs (Intel Xeon).", "RPBE single point on a slab in our DFT code, with a search for lower electronic states, 2 runs (108 to 116 atoms): 98 to 122 s each on 16 vCPUs (Intel Xeon).", "searches for saddles and their ends with a learned potential, and not DFT (116 atoms): 37 s on one shared H100.", "rev-vdW-DF2 force constants of an adsorbate by finite differences in our DFT code, 2 runs (116 atoms): 477 to 885 s each on 16 vCPUs (AMD EPYC, Intel Xeon)."]}